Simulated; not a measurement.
{"formula": "CmBS3", "space_group": "Pna2_1", "property": "electric field gradients and quadrupole couplings", "method": {"name": "r²SCAN", "program": "dft", "known_error": "In our tests on 74 crystals, none a known magnet or with a U, 83 quadrupole couplings lay typically 10% from the measured ones, but small ones can be far off, and in four salts with nearly degenerate d orbitals Fe's Mössbauer splittings were mostly 1.6 to 3 times too large."}, "notes": ["The gradients are for atoms at rest. Vzz is the tensor's principal value of largest size. A coupling is the size of eQVzz/h, for the isotope's tabulated quadrupole moment Q (Stone, IAEA, INDC(NDS)-0833, 2021). A site's number counts its element's sites in the structure's order.", "Spin–orbit coupling is left out, which can move the gradients at and beside Cm. In our tests it moved some heavy elements' by next to nothing, and Bi's in Bi₂Se₃ by over half.", "The gradients are those of the magnetic state, whose order, uneven filling of the orbitals or slight distortion can give a site a gradient or an asymmetry that the structure's symmetry forbids. Where it makes a site's atoms differ, the largest is given. An NQR line leaves out the hyperfine field of that order, which would split it.", "The remaining notes are on the crystal's structure and ground state.", "Nearly all the compounds of Cm from which the hull is built are copies of like elements' compounds, so a missing competing phase is likelier than usual.", "The gap in r²SCAN is typically 20 to 30% too narrow, by our tests.", "r²SCAN can choose the wrong magnetic order, or give one to a crystal that really has none."], "structure": {"cell": {"a": 7.37, "b": 6.11, "c": 8.86}, "sites": [["Cm", "4a", 0.1181, 0.0595, 0], ["B", "4a", 0.1435, 0.5994, 0.1697], ["S", "4a", 0.0045, 0.3854, 0.5082], ["S", "4a", 0.174, 0.8299, 0.298], ["S", "4a", 0.207, 0.865, 0.6987]], "relaxed_in": "r²SCAN", "starting_structure": "a guess, made by putting other elements into another crystal's structure, with its cell estimated from like compounds, by learned potentials and a fit to DFT's volumes"}, "values": {"sites": {"Cm": {"Vzz_1e21_V_per_m2": null}, "B": {"Vzz_1e21_V_per_m2": 2.54, "asymmetry": 0.09, "Vzz_axis": "at 86° to its shortest bond (to S)", "isotope": "11B", "quadrupole_coupling_size_MHz": 2.5, "highest_NQR_line_MHz": 1.25}, "S1": {"Vzz_1e21_V_per_m2": -8.6, "asymmetry": 0.78, "isotope": "33S", "quadrupole_coupling_size_MHz": 14.4, "highest_NQR_line_MHz": 7.92}, "S2": {"Vzz_1e21_V_per_m2": 7.52, "asymmetry": 0.67, "isotope": "33S", "quadrupole_coupling_size_MHz": 12.6, "highest_NQR_line_MHz": 6.76}, "S3": {"Vzz_1e21_V_per_m2": 6.85, "asymmetry": 0.43, "isotope": "33S", "quadrupole_coupling_size_MHz": 11.5, "highest_NQR_line_MHz": 5.92}}}, "ground_state": {"method": "r²SCAN", "program": "dft", "energy_above_hull_meV_per_atom": 0, "magnetic_order": "antiferromagnetic"}, "notes_on_the_results": {"notes": ["In 10²¹ V/m², Vzz comes out as +19.3 (asymmetry 0.31) at Cm. That isn't given as a value, since the f shell may be partly filled, and this calculation can't be relied on for which of its orbitals are filled.", "Among the atoms of B, Vzz lies along 4 different directions.", "By Löwdin's projections, B's p orbital along the axis of Vzz holds 0.59 electrons, and the two across it 0.84 each on average. These counts move charge from anions to cations, so they compare only between sites with like neighbours, and to about 0.03 electron. In our tests such counts followed large changes of a gradient, but not always those of about 10%."]}, "run_times": {"this_property": ["r²SCAN single point with electric field gradients (20 atoms, 96 k-points, spin-polarised): 25 s on 16 vCPUs (AMD EPYC).", "r²SCAN single point (20 atoms, 96 k-points, spin-polarised): 63 s on 16 vCPUs (Intel Xeon).", "Together these used 23 vCPU-minutes."]}}